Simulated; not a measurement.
{"step": "star-C4* → CCC* + C*", "abbreviations": {"star-C4": "three bare carbon atoms around a fourth, C4"}, "face": "IrAl(110)", "about": "Part of a survey of atoms and small clusters of C, B, Si and P, some with N or O, which a precursor or co-reactant might leave in the thermal atomic layer deposition of IrAl on itself. The slab was cut from the crystal at rev-vdW-DF2's lattice (a = 3.006 Å), and is 6.5 Å thick, with its lowest 50% of atoms held and Al and Ir outermost. In rev-vdW-DF2 it had the lowest surface energy, by only 1 to 3%, of 8 endings of 5 low-index faces that aren't polar, each in its smallest cell, at chemical potentials midway between those of the film's equilibria with its two neighbouring solids. In rev-vdW-DF2's tests of this slab with Cl, CO and an adatom, a finer k-mesh than the energies' moved an energy of adsorption by up to 0.04 eV (2.2%), a wider cell (where the site was the same) by 0.02 eV (1.0%), and more held layers by 0.08 eV (4.1%), where the percentages are of those energies' mean size.", "method": "Plane-wave PAW DFT in our DFT code. rev-vdW-DF2 made the structures and vibrations, from starts that learned potentials proposed, and r²SCAN+rVV10, optB88-vdW and RPBE are single points on those structures. optB88-vdW is close kin to rev-vdW-DF2, so their agreement shows little, and RPBE has no dispersion, so it binds large fragments too weakly. A star marks what is adsorbed. Each fragment is alone in its cell on a clean face, where a film that grows is crowded and rough. Energies are electronic, with no zero-point energy unless they say so. The slab is Al32Ir32, with its lowest 32 atoms held, in a cell of 1.02 nm² by 22.5 Å, with a dipole correction. Its k-mesh is 2×2 shifted for structures and 3×3 for energies, which are extrapolated from a Gaussian smearing of 0.2 eV. Each energy had a search for lower electronic states. rev-vdW-DF2's also tested for a magnet, and the other methods have spin only where it found one. Wavenumbers are with the slab held still, so by the reduced mass the stretch of a bond to one of its atoms is too low, by up to about half where that atom is much the lighter. Reactants and products are each at their lowest found, and apart, from runs that aren't among those timed here. Atoms count as bonded within 1.22 times the sum of their covalent radii plus 0.1 Å, and hollows of different stacking aren't told apart.", "search": "The learned potential PET-MAD began 18 scans and 40 guesses with the bonds half made, and refined the lowest, which it also tried at 24 other places. Another learned potential climbed from 32 copies of the lowest tops. DFT tried 2 of the lowest paths, and a lower one may exist. Moves between sites and conformers are taken to be faster than the step. One calculator jumped between all these structures, which is the likely cause of any warning on its trajectory's energy.", "known_errors": ["Against 15 barriers of small molecules on Ru, Rh, Ir and NiAl, derived from measurements (three are those of functionals that match molecular beams, one of them RPBE), the mean absolute error was 0.41 eV (46% of the mean size) in rev-vdW-DF2, 0.50 (55%) in r²SCAN+rVV10, 0.35 (39%) in optB88-vdW and 0.16 (18%) in RPBE. On average rev-vdW-DF2 put the 7 from the gas 0.56 eV (77%) too low, the 5 splittings on the surface 0.29 eV (31%) too low and the 3 recombinations 0.28 eV (22%) too high. In rev-vdW-DF2, 29 differences between them of over 0.2 eV (0.87 on average) were 58% off, and 86% had the right sign. So rev-vdW-DF2 missed our pass mark (0.2 eV and 25%, with differences under 50% off and 85% right in sign). RPBE met it. Trends between faces are barely tested. No measured case had a halogen, a precursor or a large ligand, or was on Mo or a silicide.", "No measured case had B, Si, P, a bare cluster or a C–C scission, and the error in an energy of formation grows with each atom.", "A random 162 steps were searched again on PET-MAD alone, about three times as hard and from another seed. In rev-vdW-DF2 its top was over 0.1 eV lower (about 14% of a typical barrier) in 24, and that much higher in 11. Only 10 of the lower ones were converged saddles that lead to the products, and those were at most 0.5 eV lower.", "As a test of the program alone, VASP made r²SCAN+rVV10 single points on the same structures for 1099 steps of smaller fragments without spin. Its barriers differed from our DFT code's by a mean 0.004 eV (0.6% of their mean size), and by at most 0.03."], "outcome": "The top is a saddle that was converged on DFT's forces, with a negative curvature along its mode. DFT relaxations from its two sides gave the structures before and after it. Those could stop at 0.05 eV/Å, so either may be a shelf and no true minimum.", "top_above_the_reactants_eV": {"rev-vdW-DF2": 0.74, "r²SCAN+rVV10": 0.76, "optB88-vdW": 0.71, "RPBE": 0.74, "range": "0.05 eV, 7% of their mean size (0.05 eV without RPBE)"}, "reaction_energy_eV": {"rev-vdW-DF2": -0.65, "r²SCAN+rVV10": -0.81, "optB88-vdW": -0.72, "RPBE": -0.62, "range": "0.19 eV, 27% of their mean size (0.16 eV without RPBE)", "signs": "agree"}, "rates": {"about": "By transition-state theory, at kT/h over the highest in free energy of the top and the two sides, with no tunnelling, diffusion or count of equivalent paths. Where two fragments meet, a constant is per site, and is to be multiplied by both coverages. The adsorbate's atoms vibrate harmonically on a rigid slab, with imaginary modes and those under 50 cm⁻¹ raised to that, which understates the entropy of what is loosely bound.", "°C": [200, 300, 400], "forward": {"rev-vdW-DF2_zero_point_change_to_the_top_eV": -0.05, "rev-vdW-DF2_prefactor_over_the_top_at_300_°C_per_s": "1.1e+13", "log10_rate_constant_per_s": {"rev-vdW-DF2": [5.6, 7.0, 7.9], "r²SCAN+rVV10": [5.4, 6.8, 7.8], "optB88-vdW": [5.9, 7.2, 8.1], "RPBE": [5.6, 7.0, 7.9], "range": [0.5, 0.4, 0.3], "range_without_RPBE": [0.5, 0.4, 0.3]}}, "backward": {"rev-vdW-DF2_zero_point_change_to_the_top_eV": -0.04, "rev-vdW-DF2_prefactor_over_the_top_at_300_°C_per_s": "1.8e+12", "log10_rate_constant_per_s": {"rev-vdW-DF2": [-2.2, 0.4, 2.1], "r²SCAN+rVV10": [-4.1, -1.3, 0.8], "optB88-vdW": [-2.7, 0.0, 1.8], "RPBE": [-1.9, 0.6, 2.4], "range": [2.2, 1.9, 1.6], "range_without_RPBE": [1.9, 1.7, 1.3]}}}, "in_rev-vdW-DF2": {"apart": {"star-C4*": "C to 2 Al and 1 Ir; C to 1 Al; C to 1 Al and 1 Ir; C to 1 Al and 2 Ir", "C*": "C to 2 Al and 2 Ir", "CCC*": "C to 1 Ir (×2)"}, "along_the_path": {"before": {"eV_against_the_top_on_the_structures_mesh": -0.73, "parting_C1–C2_Å": 1.48, "bonded": "C to 1 Al and 2 Ir; C to 1 Al; C to 2 Al and 1 Ir; C to 1 Al and 1 Ir"}, "top": {"eV_against_the_top_on_the_structures_mesh": 0.0, "parting_C1–C2_Å": 2.22, "bonded": "C to 1 Al and 2 Ir; C to 1 Al; C to 2 Al and 1 Ir; C to 1 Al and 1 Ir"}, "after": {"eV_against_the_top_on_the_structures_mesh": -0.52, "parting_C1–C2_Å": 3.5, "bonded": "C to 2 Al and 2 Ir; C to 1 Al and 1 Ir (×3)"}}, "at_the_top": {"bonds_to_the_slab_Å": {"C1–Ir(s)": [1.94, 1.97], "C1–Al(s)": [2.2], "C2–Al(s)": [2.12], "C3–Al(s)": [1.99, 2.29], "C3–Ir(s)": [2.04], "C4–Ir(s)": [1.89], "C4–Al(s)": [2.21]}, "own_bonds_Å": {"C2–C3": 1.41, "C2–C4": 1.34}, "bader_charge_e": -2.06, "bader_charges_e": {"C1": -0.57, "C2": -0.24, "C3": -0.83, "C4": -0.42}, "work_function_eV": {"clean": 5.22, "with_it": 5.29}, "d_band_centre_of_the_bonded_atoms_when_clean_eV": -1.69, "largest_move_of_a_slab_atom_Å": 0.33, "wavenumbers_cm-1": "233i 261 340 377 435 473 504 518 560 595 1126 1321", "structure_Å": "C1 0.00 0.00 1.10; C2 1.90 -0.94 1.76; C3 2.88 -0.08 1.22; C4 1.95 -2.24 1.40; Al(s) 1.41 -0.94 -0.31; Ir(s) 0.34 1.50 -0.14; Ir(s) -1.23 -0.87 -0.13; Al(s) 3.08 1.66 0.30; Ir(s) 4.08 -0.92 -0.21; Ir(s) 2.25 -3.40 -0.05"}}, "run_times": ["a search for a fragment's poses with the learned potential PET-MAD (68 atoms): 224 s on 16 vCPUs (AMD EPYC).", "a search for a step's saddles with the learned potential PET-MAD (68 atoms): 318 s on 16 vCPUs (AMD EPYC).", "rev-vdW-DF2 search for a saddle and its ends in our DFT code, with the learned potential PET-MAD choosing the steps (68 atoms): 650 s on 16 vCPUs (Intel Xeon).", "rev-vdW-DF2 relaxation of a slab in our DFT code (64 atoms): 18 s on 16 vCPUs (AMD EPYC).", "rev-vdW-DF2 single point on a slab in our DFT code, with a search for lower electronic states, 3 runs (64 to 68 atoms): 18 to 319 s each on 16 vCPUs (AMD EPYC).", "r²SCAN+rVV10 single point on a slab in our DFT code, with a search for lower electronic states, 2 runs (64 to 68 atoms): 67 to 114 s each on 16 vCPUs (AMD EPYC).", "optB88-vdW single point on a slab in our DFT code, with a search for lower electronic states, 2 runs (64 to 68 atoms): 24 to 55 s each on 16 vCPUs (AMD EPYC, Intel Xeon).", "RPBE single point on a slab in our DFT code, with a search for lower electronic states, 2 runs (64 to 68 atoms): 18 to 26 s each on 16 vCPUs (AMD EPYC).", "searches for saddles and their ends with a learned potential, and not DFT (68 atoms): 18 s on one shared H100.", "rev-vdW-DF2 force constants of an adsorbate by finite differences in our DFT code (68 atoms): 340 s on 16 vCPUs (AMD EPYC)."]}